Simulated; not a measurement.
{"formula": "YMn2B2", "space_group": "I4/mmm", "property": "magnetic moments under pressure", "method": {"name": "r²SCAN, from cells of slightly less and more volume with the shape and atoms relaxed, at 0 K", "program": "dft", "known_error": "In our tests of r²SCAN on three strongly magnetic metals, the net moment's fall with pressure was within 12% of the measured one in two of them, but three times too small in YFe₂, and in 29 crystals whose d ln m/d ln V was 1 or more, another meta-GGA found no magnetic order in half, and typically differed by a factor of two in the rest."}, "notes": ["r²SCAN can give V, Cr or Mn moments that are too large, or that the real metal lacks, and may then make it far too soft. In one test, on ten metals in which a third or more of the atoms were of those elements and had at least 1 μB, three bulk moduli were 24 to 43% below the measured ones, and the rest within 18%.", "The remaining notes are on the crystal's structure and ground state.", "r²SCAN can give a metal moments that are too large, or that the real one lacks, and can choose the wrong order."], "structure": {"cell": {"a": 3.623, "c": 9.487}, "sites": [["Y", "2a", 0, 0, 0], ["Mn", "4d", 0, 0.5, 0.25], ["B", "4e", 0, 0, 0.4016]], "relaxed_in": "r²SCAN", "starting_structure": "a calculated one from the Open Quantum Materials Database"}, "values": {"log_moment_slope_with_log_volume": 1.38, "hydrostatic_bulk_modulus_GPa": 121}, "ground_state": {"method": "r²SCAN", "program": "dft", "energy_above_hull_meV_per_atom": 51, "magnetic_order": "antiferromagnetic"}, "notes_on_the_results": {"notes": ["With 2% less and more volume (steps of 0.02 in ln V), and the shape and atoms relaxed, in the same magnetic order, the pressure changes by +2.54 and −2.32 GPa, which is a bulk modulus of 121 GPa. Each 1% of volume changes a by 0.37% and c by 0.27%.", "The integral of the spin density's size, which is 1.38 μB per atom, changes by −2.83% when squeezed and by +2.71% when stretched, so d ln m/d ln V is 1.38."]}, "run_times": {"this_property": ["r²SCAN relaxation in a fixed cell, 5 runs (5 atoms, 1,600 k-points, spin-polarised): from 8 s (1 step) to 16 s (3 steps) on 16 vCPUs (AMD EPYC), summing to 68 s."]}}